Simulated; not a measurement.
{"formula": "PbZrF6", "space_group": "Cmme", "property": "electronic permittivity and Born charges", "method": {"name": "HSE06 perturbation theory, with the ions held, on the structure from r²SCAN", "program": "dft", "known_error": "In our tests of HSE06 on 19 crystals without moments, the electronic permittivity was typically 2% from the measured one, and at worst 35% too low."}, "notes": ["Those differ slightly, which adds to the error of any difference between the runs, and can by itself fail a check.", "The indices and the reflectance, at normal incidence, hold well below the gap and above the vibrations, and the polarisability is by Clausius and Mossotti's relation. A single permittivity is a mean over directions, and the single index and the reflectance follow from the mean electronic permittivity. The principal indices are listed lowest first, and the birefringence is their spread.", "Tensors have x along a and y in the plane of a and b, and a Born tensor is that of the atom at its site's listed position, with a row for each direction of the field. An element's sites are numbered in the structure's order.", "The structure's stability wasn't tested in HSE06.", "The values leave out spin–orbit coupling.", "The remaining notes are on the crystal's structure and ground state.", "The gap of a halide in r²SCAN is typically 25 to 35% too narrow, by our tests.", "With spin–orbit coupling a gap in r²SCAN is usually too narrow, so it needn't be nearer the real one than the gap without."], "caution": "Some of these results are doubtful; see the notes after them.", "values": {"electronic_permittivity": 2.76, "refractive_index": 1.66, "principal_refractive_indices": [1.653, 1.659, 1.672], "birefringence": 0.019, "reflectance_below_the_gap": 0.062, "electronic_polarisability_Å3_per_formula_unit": 9.96, "electronic_permittivity_tensor": [[2.75, 0, 0], [0, 2.8, 0], [0, 0, 2.73]], "born_charges_e": [{"site": "Pb", "mean": 3.32, "tensor": [[3.1, 0, 0], [0, 3.56, 0], [0, 0, 3.3]]}, {"site": "Zr", "mean": 5.09, "tensor": [[4.98, 0, 0], [0, 5.23, 0], [0, 0, 5.06]]}, {"site": "F1", "mean": -1.36, "tensor": [[-1.75, 0, 0], [0, -1.21, -0.54], [0, -0.57, -1.11]]}, {"site": "F2", "mean": -1.42, "tensor": [[-1.14, 0.32, -0.38], [0.38, -1.59, 0.96], [-0.36, 0.94, -1.54]]}]}, "structure": {"cell": {"a": 7.542, "b": 11.221, "c": 5.334}, "sites": [["Pb", "4g", 0, 0.25, 0.4686], ["Zr", "4a", 0.25, 0, 0], ["F", "8m", 0, 0.0701, 0.1616], ["F", "16o", 0.1871, 0.1281, 0.7441]], "relaxed_in": "r²SCAN", "starting_structure": "a calculated one from the Materials Project"}, "ground_state": {"method": "r²SCAN", "program": "dft", "energy_above_hull_meV_per_atom": 0, "magnetic_order": "none"}, "notes_on_the_results": {"notes": ["The field's k-mesh was a little too coarse. So HSE06's response is corrected by two thirds of the change that r²SCAN shows from that mesh to a converged one, since HSE06's electronic permittivity changed by about that share in our tests. Uncorrected, the mean electronic permittivity is 2.75."]}, "run_times": {"this_property": ["HSE06 single point (16 atoms, 16 k-points): 10 s on 16 vCPUs (AMD EPYC).", "HSE06 DFPT permittivity and Born charges with their ground state (16 atoms, 16 k-points): 8.2 min on 16 vCPUs (AMD EPYC).", "r²SCAN DFPT permittivity and Born charges with their ground state (16 atoms, 16 k-points): 1.9 min on 4 vCPUs (AMD EPYC).", "r²SCAN DFPT permittivity and Born charges with their ground state (16 atoms, 54 k-points, further k-points of its own for the field's response): 12 s on 16 vCPUs (AMD EPYC).", "Together these used 2.4 vCPU-hours."]}}